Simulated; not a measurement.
{"formula": "Ba3SrMo4O16", "space_group": "P1", "property": "spin–orbit splittings at the band edges", "method": {"name": "r²SCAN with spin–orbit coupling", "program": "dft", "known_error": "In our tests on 11 semiconductors with no atom heavier than tellurium, r²SCAN's split-off energies were typically 5% under the measured ones (in Carrier and Wei, arXiv:cond-mat/0403409), while its gaps are usually too narrow, and its spin splittings have had only one test against measurement (Sakano et al., arXiv:1205.3005)."}, "notes": ["The bands, and so the gap, were made self-consistent with spin–orbit coupling, with no atom moved.", "The remaining notes are on the crystal's structure and ground state.", "In a wide-gap oxide of Ti, V, Nb, Ta, Mo or W, the gap in r²SCAN is typically 0 to 15% below the measured edge of absorption, by our tests."], "structure": {"cell": {"a": 5.561, "b": 7.418, "c": 10.814, "alpha": 72.61, "beta": 75.07, "gamma": 68}, "sites": [["Ba", "1a", 0, 0, 0], ["Ba", "1a", 0.0032, 0.5022, 0.4957], ["Ba", "1a", 0.7504, 0.6244, 0.8725], ["Sr", "1a", 0.7507, 0.1268, 0.3742], ["Mo", "1a", 0.2505, 0.3705, 0.1279], ["Mo", "1a", 0.2509, 0.8815, 0.6182], ["Mo", "1a", 0.5009, 0.755, 0.2526], ["Mo", "1a", 0.5023, 0.2474, 0.743], ["O", "1a", 0.0366, 0.1095, 0.5401], ["O", "1a", 0.0513, 0.6073, 0.0522], ["O", "1a", 0.081, 0.1981, 0.1547], ["O", "1a", 0.1098, 0.6926, 0.6445], ["O", "1a", 0.1848, 0.8163, 0.3503], ["O", "1a", 0.19, 0.3037, 0.8444], ["O", "1a", 0.2941, 0.8854, 0.774], ["O", "1a", 0.3152, 0.3676, 0.2806], ["O", "1a", 0.461, 0.7572, 0.0948], ["O", "1a", 0.4605, 0.2431, 0.5867], ["O", "1a", 0.5539, 0.3141, 0.0201], ["O", "1a", 0.5649, 0.8333, 0.5175], ["O", "1a", 0.6545, 0.4285, 0.7215], ["O", "1a", 0.6596, 0.9318, 0.2333], ["O", "1a", 0.6961, 0.5156, 0.3288], ["O", "1a", 0.7055, 0.0152, 0.8218]], "relaxed_in": "r²SCAN", "starting_structure": "a calculated one from the Materials Project"}, "values": {"r²SCAN_gap_without_the_coupling_eV": 4.41, "r²SCAN_gap_with_the_coupling_eV": 4.4, "valence_top_at": "Γ", "conduction_bottom_at": "Γ", "valence_spin_splitting_meV": 0, "valence_spin_splitting_coefficient_α_eV_Å": "under 0.05", "conduction_spin_splitting_meV": 0, "conduction_spin_splitting_coefficient_α_eV_Å": "under 0.05"}, "ground_state": {"method": "r²SCAN", "program": "dft", "energy_above_hull_meV_per_atom": 5, "magnetic_order": "none"}, "notes_on_the_results": {"notes": ["Without the coupling, neither edge is a threefold level that lies clear of the other bands, so no split-off energy is given.", "Spins at the valence edge: the band's two branches lie within 1 meV of each other. Near Γ they have no splitting that is linear in k, or one with a coefficient under 0.05 eV Å. The fit gives about 0.015, which is too small to be resolved here.", "Spins at the conduction edge: the band's two branches lie within 1 meV of each other. Near Γ they have no splitting that is linear in k, or one with a coefficient under 0.05 eV Å. The fit gives about 0.008, which is too small to be resolved here."]}, "run_times": {"this_property": ["r²SCAN+SOC single point with band energies (24 atoms, 24 k-points, with a search for the band edges over many further k-points): 3.2 min on 16 vCPUs (AMD EPYC)."]}}